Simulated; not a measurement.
{"formula": "PbAlIrO6", "space_group": "P-31c", "property": "Bader charges", "method": {"name": "r²SCAN, with Bader's analysis of the density", "program": "our DFT code", "known_error": "In our tests on over 100 crystals, our DFT code's and VASP's mean charges of an element differed by 0.01 e in the median, and by about 0.3 e at most, in perchlorates, where our DFT code's match a calculation with all the electrons."}, "notes": ["A Bader charge is not an oxidation state: in a salt it's usually smaller, and in an alloy it also counts how the atoms share the space.", "Our own script averages the atoms' charges, and gives any maximum of the density on a bond between two like atoms of a non-metal or metalloid to those atoms.", "Electrons between the atoms, as in an electride, count as an atom's unless the density has a maximum there.", "The values leave out spin–orbit coupling.", "The remaining notes are on the crystal's structure and ground state.", "Without a U, r²SCAN can turn an insulating oxide or halide with moments into a metal.", "The magnetic orders were compared without spin–orbit coupling, which is strong on Ir, and can change which is lowest.", "r²SCAN can give a metal moments that are too large, or that the real one lacks, and can choose the wrong order."], "caution": "The crystal's structure or ground state is in some doubt; see the notes after the results.", "structure": {"cell": {"a": 5.049, "c": 9.251}, "sites": [["Pb", "2b", 0, 0, 0], ["Al", "2c", "1/3", "2/3", 0.25], ["Ir", "2d", "2/3", "1/3", 0.25], ["O", "12i", 0.0071, 0.3683, 0.1374]], "relaxed_in": "r²SCAN", "starting_structure": "a calculated one from the Alexandria database"}, "values": {"mean_charges_e": {"Pb": 2.09, "Al": 2.59, "Ir": 2.12, "O": -1.13}, "mean_basin_volumes_Å3": {"Pb": 14.8, "Al": 3.1, "Ir": 11.0, "O": 12.2}}, "ground_state": {"method": "r²SCAN", "program": "our DFT code", "energy_above_hull_meV_per_atom": 56, "magnetic_order": "antiferromagnetic"}, "notes_on_the_results": {"notes": ["The remaining notes are on the crystal's structure and ground state.", "The Ir ions lie on a symmetry axis and, by a rough count from the net moment, may have their d level partly filled, and no run started from a Jahn–Teller distortion that alternates from ion to ion. So r²SCAN could have missed a gap that needs such a distortion, or an order of the orbitals or charges.", "Spin–orbit coupling takes the ground state's density of states at the Fermi level from 0.08 to 0.11 per eV per atom."]}, "run_times": {"this_property": ["Our DFT code, r²SCAN single point with Bader charges (18 atoms, 600 k-points, spin-polarised): 46 s on 16 vCPUs (Intel Xeon)."]}}